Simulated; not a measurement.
{"formula": "Al4V2O9", "space_group": "P-3c1", "property": "altermagnetism and spin splitting", "method": {"name": "r²SCAN+U (U = 1 eV on V)", "program": "dft", "known_error": "Its classing of a given order agreed with a second analysis for all 137 antiferromagnets in our tests, so it is as sure as the calculated order and structure."}, "notes": ["The remaining notes are on the crystal's structure and ground state.", "In our tests on oxides, the gap in r²SCAN with a U missed measured ones by 0.5 eV on average, and was about as often too wide as too narrow.", "r²SCAN+U can choose the wrong magnetic order, or give one to a crystal that really has none."], "structure": {"cell": {"a": 4.873, "c": 13.247}, "sites": [["Al", "4d", "1/3", "2/3", 0.018], ["Al", "4d", "1/3", "2/3", 0.3158], ["V", "4c", 0, 0, 0.1458], ["O", "6f", 0.3191, 0, 0.25], ["O", "12g", 0.027, 0.3766, 0.9185]], "relaxed_in": "r²SCAN+U (U = 1 eV on V)", "starting_structure": "a calculated one from the Alexandria database"}, "values": {"is_altermagnet": false, "largest_spin_moment_within_a_sphere_μB": 1.53, "best_other_order_less_best_altermagnet_meV_per_magnetic_atom": -4.4}, "ground_state": {"method": "r²SCAN+U", "program": "dft", "energy_above_hull_meV_per_atom": 36, "magnetic_order": "antiferromagnetic"}, "notes_on_the_results": {"notes": ["In the calculated order, spins are parallel out to 3.86 Å, and opposed in 2/3 of the V–V pairs at 4.87 Å and in 2/3 at 5.60 Å. The real crystal's pattern can be another.", "It isn't an altermagnet, since a translation takes one spin's atoms to the other's, which makes the two spins' bands the same at every k-point. Of the orders that were searched, the best altermagnet lies 4.4 meV per V higher. That compares the best order of each sort on the structure and k-points of the search's rougher runs, and so leaves out what each gains by relaxing."]}}